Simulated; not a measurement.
{"formula": "MoSe2Cl12", "space_group": "Fdd2", "property": "magnetic ordering temperature, exchange couplings and magnons", "method": {"name": "r²SCAN+U+rVV10 (U = 2.7 eV on Mo) fit to collinear orders' energies, with a classical Monte Carlo", "program": "The DFT code and UppASD 6.0.2", "known_error": "On oxides and fluorides with a U it was mostly too low, and came within a quarter of the measured ordering temperature for 7 of 9 in our first test but only 1 of 11 in a second, where it gave 0.1 to 2 times the measured one, and it was far too high for a ferromagnetic iodide."}, "notes": ["These values belong to the calculated collinear order, which may well not be the real one, and another order would have others.", "The couplings are from the energies of collinear orders, with the relaxed crystal held. 10 runs were made, in cells of up to 60 atoms. The k-meshes have 8 to 16 points.", "The Curie–Weiss temperature is much rougher than an ordering temperature, and can have the wrong sign where couplings compete.", "A coupling's neighbours are the number of such pairs that an atom of its first site has, on average.", "With the same couplings, quantum spins S would have mean-field and Curie–Weiss temperatures (S + 1)/S times as large as these classical ones.", "With a U the couplings and magnons may still be too strong. Classical spins order too low, which can hide that in the temperature.", "The remaining notes are on the crystal's structure and ground state.", "r²SCAN+U+rVV10 can choose the wrong magnetic order, or give one to a crystal that really has none."], "caution": "Some of these results are doubtful; see the notes after them.", "values": {"curie_temperature_K": 0.55, "mean_field_temperature_K": 1.7, "curie_weiss_temperature_K": 1.7, "model_keeps_the_order": true, "magnon_bandwidth_meV": 1.2, "mean_spins_with_what_they_induce_μB": {"Mo": 2.0}, "chief_couplings": [{"pair": "Mo–Mo", "distance_Å": 6.81, "neighbours": 4, "J_meV": 0.15}, {"pair": "Mo–Mo", "distance_Å": 8.5, "neighbours": 2, "J_meV": -0.08}]}, "structure": {"cell": {"a": 11.507, "b": 12.526, "c": 21.282}, "sites": [["Mo", "8a", 0, 0, 0], ["Se", "16b", 0.0086, 0.2208, 0.5817], ["Cl", "16b", 0.1162, 0.1652, 0.5038], ["Cl", "16b", 0.1206, 0.1595, 0.6577], ["Cl", "16b", 0.1191, 0.1609, 0.9997], ["Cl", "16b", 0.1199, 0.4248, 0.5801], ["Cl", "16b", 0.12, 0.4059, 0.079], ["Cl", "16b", 0.1207, 0.4196, 0.4231]], "relaxed_in": "r²SCAN+U+rVV10 (U = 2.7 eV on Mo)", "starting_structure": "a measured one from the Crystallography Open Database"}, "ground_state": {"method": "r²SCAN+U+rVV10", "program": "dft", "energy_above_hull_meV_per_atom": 0, "magnetic_order": "ferromagnetic", "kind_of_order_is_decided_in_this_method": false}, "notes_on_the_results": {"notes": ["They are fitted to E = −Σ J e·e over pairs of unit vectors, so a positive J favours parallel spins. There are 3 couplings, out to 8.5 Å, which take in those of longer bonds. Of the couplings, 1 is too small to tell from none, and taken as none. The fit misses the energies by 0.02 meV per spin, where those energies span 0.61 meV per spin. So large a misfit could hide weak couplings that matter, so the results are rough.", "All of one atom's couplings add up to: Mo +0.44 meV.", "Cooled in UppASD, the model ends in a spiral with a period of about 54 Å, under 0.01 meV per spin below this order. That gain is only 0.3% of the cooled state's energy. In that state the Mo–Mo pairs at 6.81 Å that are parallel in this order have a mean cosine of +0.94, and the Mo–Mo pairs at 8.50 Å that are parallel in this order have a mean cosine of +0.74. That is so near to this order that it counts as the same.", "The magnons are from linear spin-wave theory without anisotropy, and some spins twist almost freely, at least in one direction, so no stiffness is given for the long waves.", "The remaining notes are on the crystal's structure and ground state.", "The magnetic order is undecided, since the lowest states are too close to rank with confidence.", "The gap in r²SCAN+U+rVV10 may be too narrow, but a U on Mo or W can also open a gap in a crystal that is really a metal."]}, "run_times": {"this_property": ["r²SCAN+U+rVV10 single point, 10 runs (spin-polarised): from 33 s (30 atoms, 16 k-points) to 1.8 min (60 atoms, 8 k-points) on 16 vCPUs (Intel Xeon), summing to 13 min.", "UppASD, classical Heisenberg Monte Carlo temperature scan with the model's ground state and spin waves (2 spins and 6 couplings per cell, supercells of some thousands of spins): 55 s on 16 vCPUs (Intel Xeon).", "Together these used 3.7 vCPU-hours."]}}